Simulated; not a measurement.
{"fragment": "TaH3Cp2", "formula": "TaC10H13", "abbreviations": {"Cp": "cyclopentadienyl, C5H5"}, "face": "TaSi₂(10-12)", "about": "Part of a network of reactions for the thermal atomic layer deposition of TaSi2 on itself. The slab was cut from the crystal at rev-vdW-DF2's lattice (a = 4.800, c = 6.586 Å), and is 7.6 Å thick, with its lowest 52% of atoms held and Si outermost. In rev-vdW-DF2 it had the lowest surface energy of 24 endings of 6 low-index faces that aren't polar, each in its smallest cell, at chemical potentials midway between those of the film's equilibria with its two neighbouring solids. In rev-vdW-DF2's tests of this slab with Cl, CO and an adatom, a finer k-mesh than the energies' moved an energy of adsorption by up to 0.009 eV (0.6%), a wider cell (where the site was the same) by 0.01 eV (0.7%), and more held layers by 0.06 eV (3.8%), where the percentages are of those energies' mean size.", "method": "Plane-wave PAW DFT. rev-vdW-DF2 made the structures and vibrations, from starts that learned potentials proposed, and r²SCAN+rVV10, optB88-vdW and RPBE are single points on those structures. optB88-vdW is close kin to rev-vdW-DF2, so their agreement shows little, and RPBE has no dispersion, so it binds large fragments too weakly. A star marks what is adsorbed. Each fragment is alone in its cell on a clean face, where a film that grows is crowded and rough. Energies are electronic, with no zero-point energy unless they say so. The slab is Ta36Si80, with its lowest 60 atoms held, in a cell of 2.04 nm² by 27.5 Å, with a dipole correction. Its k-mesh is 2×2 shifted for structures and 2×2 shifted for energies, which are extrapolated from a Gaussian smearing of 0.2 eV. Each energy had a search for lower electronic states. rev-vdW-DF2's also tested for a magnet, and the other methods have spin only where it found one. Free molecules and solids were relaxed in rev-vdW-DF2 too, in cells and meshes of their own, and each method has one cutoff for them and the slab. Atoms count as bonded within 1.22 times the sum of their covalent radii plus 0.1 Å, and hollows of different stacking aren't told apart. Wavenumbers are with the slab held still, so by the reduced mass the stretch of a bond to one of its atoms is too low, by up to about half where that atom is much the lighter.", "search": "The learned potential PET-MAD relaxed 112 starts, which were made by bringing the free molecule down onto the face, and as that could put its centre on the slab, 72 more that were docked. It then tried 96 changes to the lowest. Another learned potential relaxed 144 more starts. DFT relaxed 4 of the proposed structures. Its metal stayed off the slab. ", "known_errors": ["Against 9 binding energies of H, O and small molecules on Ru, Rh and Ir, derived from measurements, the mean absolute error was 0.33 eV (29% of the mean size) in rev-vdW-DF2, 0.49 (43%) in r²SCAN+rVV10, 0.33 (29%) in optB88-vdW and 0.29 (25%) in RPBE. In rev-vdW-DF2, all of them were too strong. RPBE's error is mostly that of NH₃ and two alkanes, which it binds too weakly or not at all. In rev-vdW-DF2, 7 differences between them of over 0.2 eV (0.61 on average) were 25% off, and 100% had the right sign. So rev-vdW-DF2 missed our pass mark (0.2 eV and 25%, with differences under 50% off and 85% right in sign). Trends between faces are barely tested. No measured case had a halogen, a precursor or a large ligand, or was on Mo or a compound.", "In all 26 whole reactions that were checked against tabulated enthalpies (of metal halides, carbonyls and RuO₄), all four methods put the way from the gaseous precursor to the film too far uphill, by a mean 1.6 to 1.9 eV a molecule (47% to 57% of the mean size). Their spread doesn't show this error, and how it's shared among the steps is unknown.", "A random 75 early fragments were searched again, about three times as hard and from another seed. In rev-vdW-DF2 that found a state over 0.1 eV lower (3% of a mean formation energy) in 6 of them, by at most 0.8 eV. The larger ones among them had had about 50 to 65 starts on PET-MAD, where later ones have 112."], "first_starts_that_became_something_else_on_PET-MAD": {"TaHCp2(H2)*": 29, "TaH2Cp2* + H*": 2, "TaHCp2* + H2*": 1}, "adsorption_energy_eV": {"reaction": "TaH3Cp2(g) → TaH3Cp2*", "rev-vdW-DF2": -1.38, "r²SCAN+rVV10": -1.54, "optB88-vdW": -1.42, "RPBE": -0.03, "range": "1.51 eV, 138% of their mean size (0.16 eV without RPBE)", "signs": "too near zero to tell"}, "formation_energy_eV": {"reaction": "Ta(solid) + 10 CH4(g) → TaH3Cp2* + 13.5 H2(g)", "rev-vdW-DF2": 9.5, "r²SCAN+rVV10": 10.6, "optB88-vdW": 9.42, "RPBE": 12.29, "range": "2.87 eV, 27% of their mean size (1.18 eV without RPBE)", "signs": "agree"}, "desorption": {"about": "Whole, by detailed balance with an ideal gas, assuming that every collision sticks with no barrier, on 15 sites a nm². It may react sooner. The adsorbate's atoms vibrate harmonically on a rigid slab, with imaginary modes and those under 50 cm⁻¹ raised to that, which understates the entropy of what is loosely bound.", "°C": [200, 300, 400], "rev-vdW-DF2_zero_point_change_on_adsorbing_eV": -0.01, "free_energy_of_adsorption_at_10_Pa_eV": {"rev-vdW-DF2": [-0.01, 0.27, 0.54], "r²SCAN+rVV10": [-0.17, 0.11, 0.38], "optB88-vdW": [-0.05, 0.23, 0.51]}, "log10_rate_constant_per_s": {"rev-vdW-DF2": [3.5, 6.0, 7.6], "r²SCAN+rVV10": [1.8, 4.6, 6.4], "optB88-vdW": [3.2, 5.7, 7.4], "range": [1.7, 1.4, 1.2]}, "unbound_at_this_structure_or_too_weakly_bound_for_a_rate_in": ["RPBE"]}, "in_rev-vdW-DF2": {"bonded": "H to 1 Si; H to 1 Ta", "bonds_to_the_slab_Å": {"H23–Si(s)": [1.78], "H24–Ta(s)": [1.99]}, "own_bonds_Å": {"Ta1–C2": 2.39, "Ta1–C4": 2.41, "C2–C4": 1.43, "Ta1–C6": 2.41, "C4–C6": 1.42, "Ta1–C8": 2.38, "C6–C8": 1.43, "Ta1–C10": 2.4, "C2–C10": 1.42, "C8–C10": 1.43, "Ta1–C12": 2.36, "Ta1–C14": 2.4, "C12–C14": 1.42, "Ta1–C16": 2.39, "C14–C16": 1.42, "Ta1–C18": 2.4, "C16–C18": 1.42, "Ta1–C20": 2.37, "C12–C20": 1.43, "C18–C20": 1.42, "Ta1–H22": 1.75, "Ta1–H23": 1.85, "Ta1–H24": 1.9}, "bader_charge_e": 0.05, "bader_charges_e": {"Ta1": 1.85, "C2": -0.16, "C4": -0.14, "C6": -0.14, "C8": -0.15, "C10": -0.11, "C12": -0.16, "C14": -0.11, "C16": -0.15, "C18": -0.13, "C20": -0.15}, "work_function_eV": {"clean": 4.95, "with_it": 3.51}, "d_band_centre_of_the_bonded_atoms_when_clean_eV": 0.62, "largest_move_of_a_slab_atom_Å": 0.21, "wavenumbers_cm-1": "35 40 49 69 78 89 98 119 163 295 304 333 338 350 355 440 577 591 596 604 609 701 762 804 819 822 825 828 830 832 833 838 843 847 907 911 912 923 953 995 999 1004 1005 1044 1048 1050 1058 1115 1117 1241 1242 1351 1354 1361 1365 1413 1414 1418 1421 1451 1564 1840 3096 3097 3106 3122 3140 3145 3151 3155 3159 3163", "poses_and_their_eV_above_it_on_the_structures_mesh": [["H to 1 Si; H to 1 Ta", 0.0], ["H to 1 Ta; H to 1 Si", 0.01], ["Ta to 1 Si and 2 Ta; H to 1 Ta (×2)", 0.14], ["Ta to 1 Si and 2 Ta; H to 1 Ta (×2); H to 2 Ta", 0.35]], "structure_Å": "Ta1 0.00 0.00 2.91; C2 0.60 -2.28 2.47; H3 0.76 -2.63 1.45; C4 -0.65 -2.30 3.16; H5 -1.59 -2.67 2.74; C6 -0.44 -1.79 4.46; H7 -1.20 -1.68 5.23; C8 0.93 -1.42 4.57; H9 1.42 -1.00 5.45; C10 1.58 -1.75 3.35; H11 2.64 -1.62 3.12; C12 -0.31 1.45 4.75; H13 0.14 1.23 5.72; C14 0.28 2.24 3.72; H15 1.24 2.73 3.75; C16 -0.65 2.29 2.64; H17 -0.49 2.81 1.69; C18 -1.82 1.56 3.00; H19 -2.70 1.43 2.38; C20 -1.61 1.04 4.31; H21 -2.32 0.44 4.87; H22 1.65 0.57 2.80; H23 -1.27 -0.40 1.63; H24 0.77 0.50 1.24; Si(s) -1.31 -0.88 -0.08; Ta(s) 1.05 0.36 -0.72"}, "run_times": ["a search for a fragment's poses with the learned potential PET-MAD (140 atoms): 1,735 s on 16 vCPUs (AMD EPYC).", "relaxations with a learned potential, and not DFT (140 atoms): 20 s on one shared H100.", "rev-vdW-DF2 relaxation of a slab, 5 runs (116 to 140 atoms): 125 to 2,299 s each on 16 vCPUs (AMD EPYC, Intel Xeon).", "rev-vdW-DF2 single point on a slab, with a search for lower electronic states, 3 runs (116 to 140 atoms): 71 to 527 s each on 16 vCPUs (AMD EPYC).", "r²SCAN+rVV10 single point on a slab, with a search for lower electronic states, 2 runs (116 to 140 atoms): 198 to 283 s each on 16 vCPUs (AMD EPYC).", "optB88-vdW single point on a slab, with a search for lower electronic states, 2 runs (116 to 140 atoms): 76 to 92 s each on 16 vCPUs (AMD EPYC, Intel Xeon).", "RPBE single point on a slab, with a search for lower electronic states, 2 runs (116 to 140 atoms): 64 to 323 s each on 16 vCPUs (AMD EPYC, Intel Xeon).", "rev-vdW-DF2 force constants of an adsorbate by finite differences in the DFT code, 4 runs (140 atoms): 1,683 to 2,140 s each on 16 vCPUs (AMD EPYC, Intel Xeon)."]}